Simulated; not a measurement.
{"material": "amorphous Ba₀.₆Hf₀.₄O₁.₄ on 4H-SiC", "family": "amorphous insulators on GaN and silicon carbide", "design": {"channel": "4H-SiC", "host": "Ba", "guest": "Hf", "share": 0.4, "nitrogen": 0}, "what": "one periodic stack of amorphous Ba₀.₆Hf₀.₄O₁.₄ and 4H-SiC(0001), with two interfaces", "formula": "Ba21Hf14C120H24O61Si120", "method": "Quenched from the melt with the learned potential PET-MAD, and partly relaxed in r²SCAN with the channel's inner planes held. The barriers use this stack's line-up, HSE06 edges for the channel, and dielectric-dependent PBE0 edges for the vibrating glass. The channel is two mirrored halves, whose backs are capped with hydrogen and face each other across a gap.", "check_against_measurements": {"summary": "Barriers for holes were compared with 18 photoemission values from three groups, mostly of simple oxides on GaN. A change of insulator within one group's values was 0.63 eV off, against 1.03 eV for predicting no change, but among the metal oxides alone it was hardly better than predicting no change. Barriers for electrons failed the same check (1.6 eV off, no better than no change), and oxynitrides, the interface's own dipole and the other properties are unchecked.", "properties": {"barrier for holes": {"bar": "missed, with an error in a change of 0.63 eV, where 0.5 was allowed and predicting no change gives 1.03", "least_change_taken_as_resolved": "0.65 eV"}}, "failed": {"barrier for electrons": "an error in a change of 1.63 eV, against a bar of 0.50 and 1.60 for predicting no change"}}, "known_limit": "Against 12 measured cases on GaN and SiC, ten of this method's conduction edges were within about 0.8 eV, as often high as low. MgO's was about 3 eV too low, and that of an oxide of Al and Ti 1.5 eV too high. So a change in the barrier for electrons between insulators was no better than predicting none.", "caveats": ["By our own rule, a cell is partly crystallised if its cations' strongest Bragg peak is over half a perfect crystal's. Glassy ones have 0.15 to 0.4 of it, and some lie between.", "The hybrid's gaps of these glasses can miss those of real films by about 2 eV either way. Silica's is 9.9 eV against a measured 8.9 (Afanas'ev and Stesmans, 2000), and MgO's barriers on GaN are 2.3 eV for holes and 0.1 for electrons, against a measured 1.2 and 2.8 (Supardan and colleagues, 2019)."], "quench_ps": 13.8, "partly_crystallised": false, "strongest_bragg_peak_of_the_cations": 0.321, "barriers_ev": {"electrons": 1.461, "holes": 0.637}, "r2scan_gap_at_one_k_point_ev": 1.48, "largest_force_left_ev_angstrom": 0.145, "structure_from_learned_potential": {"lattice_angstrom": [[9.228, 5.328, 0.0], [-9.228, 5.328, 0.0], [0.0, 0.0, 48.41]], "sites_fractional": [["Si", 0.9985, 0.4962, 0.5673], ["Si", 0.1689, 0.8371, 0.566], ["Si", 0.0025, 0.0102, 0.5676], ["Si", 0.1694, 0.3335, 0.5538], ["Si", 0.3314, 0.6695, 0.5675], ["Si", 0.3389, 0.1687, 0.5668], ["Si", 0.4982, 0.4983, 0.5666], ["Si", 0.6625, 0.8305, 0.567], ["Si", 0.4976, 0.9971, 0.5678], ["Si", 0.6686, 0.3386, 0.5685], ["Si", 0.8364, 0.669, 0.5697], ["Si", 0.8305, 0.1623, 0.5582], ["C", 0.1643, 0.6652, 0.5537], ["C", 0.3367, 0.0025, 0.5528], ["C", 0.1715, 0.1673, 0.5522], ["C", 0.3332, 0.5042, 0.5523], ["C", 0.4983, 0.8329, 0.5534], ["C", 0.502, 0.3341, 0.5532], ["C", 0.6671, 0.6662, 0.5544], ["C", 0.831, 0.9964, 0.5526], ["C", 0.6656, 0.1675, 0.5543], ["C", 0.8353, 0.5016, 0.5542], ["C", 0.0006, 0.8392, 0.5546], ["C", 0.9986, 0.3301, 0.5519], ["Si", 0.166, 0.6671, 0.5147], ["Si", 0.3342, 0.0003, 0.5143], ["Si", 0.168, 0.1649, 0.5129], ["Si", 0.3351, 0.5025, 0.513], ["Si", 0.499, 0.8331, 0.5145], ["Si", 0.5012, 0.3338, 0.5145], ["Si", 0.6673, 0.6662, 0.5151], ["Si", 0.8323, 0.9977, 0.5134], ["Si", 0.6652, 0.1665, 0.5139], ["Si", 0.8335, 0.5016, 0.5151], ["Si", 0.9994, 0.8338, 0.5152], ["Si", 0.999, 0.3336, 0.5121], ["C", 0.1667, 0.5, 0.5012], ["C", 0.3333, 0.8333, 0.5012], ["C", 0.1667, 1.0, 0.5012], ["C", 0.3333, 0.3333, 0.5012], ["C", 0.5, 0.6667, 0.5012], ["C", 0.5, 0.1667, 0.5012], ["C", 0.6667, 0.5, 0.5012], ["C", 0.8333, 0.8333, 0.5012], ["C", 0.6667, 1.0, 0.5012], ["C", 0.8333, 0.3333, 0.5012], ["C", 0.0, 0.6667, 0.5012], ["C", 0.0, 0.1667, 0.5012], ["Si", 0.1667, 0.5, 0.4621], ["Si", 0.3333, 0.8333, 0.4621], ["Si", 0.1667, 1.0, 0.4621], ["Si", 0.3333, 0.3333, 0.4621], ["Si", 0.5, 0.6667, 0.4621], ["Si", 0.5, 0.1667, 0.4621], ["Si", 0.6667, 0.5, 0.4621], ["Si", 0.8333, 0.8333, 0.4621], ["Si", 0.6667, 1.0, 0.4621], ["Si", 0.8333, 0.3333, 0.4621], ["Si", 0.0, 0.6667, 0.4621], ["Si", 0.0, 0.1667, 0.4621], ["C", 0.1667, 0.6667, 0.449], ["C", 0.3333, 0.0, 0.449], ["C", 0.1667, 0.1667, 0.449], ["C", 0.3333, 0.5, 0.449], ["C", 0.5, 0.8333, 0.449], ["C", 0.5, 0.3333, 0.449], ["C", 0.6667, 0.6667, 0.449], ["C", 0.8333, 0.0, 0.449], ["C", 0.6667, 0.1667, 0.449], ["C", 0.8333, 0.5, 0.449], ["C", 0.0, 0.8333, 0.449], ["C", 0.0, 0.3333, 0.449], ["Si", 0.1667, 0.6667, 0.41], ["Si", 0.3333, 0.0, 0.41], ["Si", 0.1667, 0.1667, 0.41], ["Si", 0.3333, 0.5, 0.41], ["Si", 0.5, 0.8333, 0.41], ["Si", 0.5, 0.3333, 0.41], ["Si", 0.6667, 0.6667, 0.41], ["Si", 0.8333, 0.0, 0.41], ["Si", 0.6667, 0.1667, 0.41], ["Si", 0.8333, 0.5, 0.41], ["Si", 0.0, 0.8333, 0.41], ["Si", 0.0, 0.3333, 0.41], ["C", 1.0, 0.5, 0.3972], ["C", 0.1667, 0.8333, 0.3972], ["C", 0.0, 0.0, 0.3972], ["C", 0.1667, 0.3333, 0.3972], ["C", 0.3333, 0.6667, 0.3972], ["C", 0.3333, 0.1667, 0.3972], ["C", 0.5, 0.5, 0.3972], ["C", 0.6667, 0.8333, 0.3972], ["C", 0.5, 1.0, 0.3972], ["C", 0.6667, 0.3333, 0.3972], ["C", 0.8333, 0.6667, 0.3972], ["C", 0.8333, 0.1667, 0.3972], ["Si", 1.0, 0.5, 0.358], ["Si", 0.1667, 0.8333, 0.358], ["Si", 0.0, 0.0, 0.358], ["Si", 0.1667, 0.3333, 0.358], ["Si", 0.3333, 0.6667, 0.358], ["Si", 0.3333, 0.1667, 0.358], ["Si", 0.5, 0.5, 0.358], ["Si", 0.6667, 0.8333, 0.358], ["Si", 0.5, 1.0, 0.358], ["Si", 0.6667, 0.3333, 0.358], ["Si", 0.8333, 0.6667, 0.358], ["Si", 0.8333, 0.1667, 0.358], ["C", 0.1667, 0.6667, 0.345], ["C", 0.3333, 0.0, 0.345], ["C", 0.1667, 0.1667, 0.345], ["C", 0.3333, 0.5, 0.345], ["C", 0.5, 0.8333, 0.345], ["C", 0.5, 0.3333, 0.345], ["C", 0.6667, 0.6667, 0.345], ["C", 0.8333, 0.0, 0.345], ["C", 0.6667, 0.1667, 0.345], ["C", 0.8333, 0.5, 0.345], ["C", 0.0, 0.8333, 0.345], ["C", 0.0, 0.3333, 0.345], ["H", 0.1667, 0.6667, 0.3229], ["H", 0.3333, 0.0, 0.3229], ["H", 0.1667, 0.1667, 0.3229], ["H", 0.3333, 0.5, 0.3229], ["H", 0.5, 0.8333, 0.3229], ["H", 0.5, 0.3333, 0.3229], ["H", 0.6667, 0.6667, 0.3229], ["H", 0.8333, 0.0, 0.3229], ["H", 0.6667, 0.1667, 0.3229], ["H", 0.8333, 0.5, 0.3229], ["H", 0.0, 0.8333, 0.3229], ["H", 0.0, 0.3333, 0.3229], ["Si", 0.9989, 0.498, 0.999], ["Si", 0.17, 0.8424, 0.0001], ["Si", 0.9992, 0.0027, 0.0082], ["Si", 0.1634, 0.3366, 0.9978], ["Si", 0.3322, 0.6698, 0.9967], ["Si", 0.3336, 0.1703, 0.0003], ["Si", 0.5039, 0.5045, 0.9989], ["Si", 0.6678, 0.8338, 0.9971], ["Si", 0.4948, 0.9987, 0.9993], ["Si", 0.6654, 0.3342, 0.0085], ["Si", 0.8338, 0.6705, 0.998], ["Si", 0.8338, 0.1717, 0.9994], ["C", 0.1647, 0.6695, 0.0117], ["C", 0.3348, 0.0054, 0.0139], ["C", 0.1672, 0.1709, 0.0128], ["C", 0.3327, 0.5014, 0.0112], ["C", 0.5008, 0.8348, 0.0115], ["C", 0.4987, 0.3352, 0.0139], ["C", 0.6693, 0.6704, 0.0124], ["C", 0.8319, 0.0032, 0.0127], ["C", 0.6648, 0.1656, 0.013], ["C", 0.8334, 0.5027, 0.0127], ["C", 0.9992, 0.8349, 0.0134], ["C", 0.9994, 0.3344, 0.0133], ["Si", 0.1672, 0.667, 0.0511], ["Si", 0.3338, 0.0004, 0.0522], ["Si", 0.1674, 0.1683, 0.0526], ["Si", 0.3331, 0.5013, 0.0508], ["Si", 0.4994, 0.8323, 0.0509], ["Si", 0.4993, 0.3338, 0.053], ["Si", 0.6667, 0.6677, 0.0513], ["Si", 0.8322, 0.0002, 0.0525], ["Si", 0.6662, 0.1655, 0.0527], ["Si", 0.8341, 0.5014, 0.0525], ["Si", 0.9995, 0.8326, 0.0527], ["Si", 0.0008, 0.3341, 0.0518], ["C", 0.1667, 0.5, 0.0649], ["C", 0.3333, 0.8333, 0.0649], ["C", 0.1667, 1.0, 0.0649], ["C", 0.3333, 0.3333, 0.0649], ["C", 0.5, 0.6667, 0.0649], ["C", 0.5, 0.1667, 0.0649], ["C", 0.6667, 0.5, 0.0649], ["C", 0.8333, 0.8333, 0.0649], ["C", 0.6667, 1.0, 0.0649], ["C", 0.8333, 0.3333, 0.0649], ["C", 0.0, 0.6667, 0.0649], ["C", 0.0, 0.1667, 0.0649], ["Si", 0.1667, 0.5, 0.104], ["Si", 0.3333, 0.8333, 0.104], ["Si", 0.1667, 1.0, 0.104], ["Si", 0.3333, 0.3333, 0.104], ["Si", 0.5, 0.6667, 0.104], ["Si", 0.5, 0.1667, 0.104], ["Si", 0.6667, 0.5, 0.104], ["Si", 0.8333, 0.8333, 0.104], ["Si", 0.6667, 1.0, 0.104], ["Si", 0.8333, 0.3333, 0.104], ["Si", 0.0, 0.6667, 0.104], ["Si", 0.0, 0.1667, 0.104], ["C", 0.1667, 0.6667, 0.1171], ["C", 0.3333, 0.0, 0.1171], ["C", 0.1667, 0.1667, 0.1171], ["C", 0.3333, 0.5, 0.1171], ["C", 0.5, 0.8333, 0.1171], ["C", 0.5, 0.3333, 0.1171], ["C", 0.6667, 0.6667, 0.1171], ["C", 0.8333, 0.0, 0.1171], ["C", 0.6667, 0.1667, 0.1171], ["C", 0.8333, 0.5, 0.1171], ["C", 0.0, 0.8333, 0.1171], ["C", 0.0, 0.3333, 0.1171], ["Si", 0.1667, 0.6667, 0.156], ["Si", 0.3333, 0.0, 0.156], ["Si", 0.1667, 0.1667, 0.156], ["Si", 0.3333, 0.5, 0.156], ["Si", 0.5, 0.8333, 0.156], ["Si", 0.5, 0.3333, 0.156], ["Si", 0.6667, 0.6667, 0.156], ["Si", 0.8333, 0.0, 0.156], ["Si", 0.6667, 0.1667, 0.156], ["Si", 0.8333, 0.5, 0.156], ["Si", 0.0, 0.8333, 0.156], ["Si", 0.0, 0.3333, 0.156], ["C", 1.0, 0.5, 0.1689], ["C", 0.1667, 0.8333, 0.1689], ["C", 0.0, 0.0, 0.1689], ["C", 0.1667, 0.3333, 0.1689], ["C", 0.3333, 0.6667, 0.1689], ["C", 0.3333, 0.1667, 0.1689], ["C", 0.5, 0.5, 0.1689], ["C", 0.6667, 0.8333, 0.1689], ["C", 0.5, 1.0, 0.1689], ["C", 0.6667, 0.3333, 0.1689], ["C", 0.8333, 0.6667, 0.1689], ["C", 0.8333, 0.1667, 0.1689], ["Si", 1.0, 0.5, 0.208], ["Si", 0.1667, 0.8333, 0.208], ["Si", 0.0, 0.0, 0.208], ["Si", 0.1667, 0.3333, 0.208], ["Si", 0.3333, 0.6667, 0.208], ["Si", 0.3333, 0.1667, 0.208], ["Si", 0.5, 0.5, 0.208], ["Si", 0.6667, 0.8333, 0.208], ["Si", 0.5, 1.0, 0.208], ["Si", 0.6667, 0.3333, 0.208], ["Si", 0.8333, 0.6667, 0.208], ["Si", 0.8333, 0.1667, 0.208], ["C", 0.1667, 0.6667, 0.2211], ["C", 0.3333, 0.0, 0.2211], ["C", 0.1667, 0.1667, 0.2211], ["C", 0.3333, 0.5, 0.2211], ["C", 0.5, 0.8333, 0.2211], ["C", 0.5, 0.3333, 0.2211], ["C", 0.6667, 0.6667, 0.2211], ["C", 0.8333, 0.0, 0.2211], ["C", 0.6667, 0.1667, 0.2211], ["C", 0.8333, 0.5, 0.2211], ["C", 0.0, 0.8333, 0.2211], ["C", 0.0, 0.3333, 0.2211], ["H", 0.1667, 0.6667, 0.2432], ["H", 0.3333, 0.0, 0.2432], ["H", 0.1667, 0.1667, 0.2432], ["H", 0.3333, 0.5, 0.2432], ["H", 0.5, 0.8333, 0.2432], ["H", 0.5, 0.3333, 0.2432], ["H", 0.6667, 0.6667, 0.2432], ["H", 0.8333, 0.0, 0.2432], ["H", 0.6667, 0.1667, 0.2432], ["H", 0.8333, 0.5, 0.2432], ["H", 0.0, 0.8333, 0.2432], ["H", 0.0, 0.3333, 0.2432], ["Hf", 0.1088, 0.3266, 0.6814], ["O", 0.6468, 0.2809, 0.8005], ["O", 0.8117, 0.011, 0.7379], ["O", 0.1184, 0.3251, 0.7772], ["O", 0.3358, 0.6649, 0.6009], ["Hf", 0.6424, 0.6897, 0.8712], ["Hf", 0.4948, 0.0017, 0.6822], ["O", 0.5904, 0.7763, 0.8353], ["O", 0.1674, 0.5973, 0.7308], ["O", 0.5204, 0.1675, 0.9173], ["Ba", 0.6884, 0.4395, 0.9364], ["Hf", 0.9507, 0.7396, 0.8467], ["O", 0.1434, 0.3231, 0.9646], ["O", 0.5803, 0.5112, 0.8933], ["O", 0.1336, 0.4466, 0.9098], ["O", 0.1867, 0.8478, 0.5989], ["O", 0.0228, 0.6544, 0.8769], ["Ba", 0.874, 0.8839, 0.6383], ["O", 0.0069, 0.06, 0.5989], ["O", 0.0669, 0.4544, 0.6602], ["O", 0.199, 0.95, 0.9153], ["O", 0.1786, 0.8761, 0.9676], ["Ba", 0.6382, 0.9801, 0.926], ["Hf", 0.5047, 0.7995, 0.6304], ["Ba", 0.1231, 0.6843, 0.9322], ["O", 0.8451, 0.6726, 0.6028], ["Hf", 0.0847, 0.3917, 0.7426], ["O", 0.6582, 0.9662, 0.6534], ["O", 0.7163, 0.6158, 0.7303], ["O", 0.9506, 0.256, 0.7122], ["Ba", 0.081, 0.0657, 0.7885], ["O", 0.4841, 0.0061, 0.966], ["Ba", 0.195, 0.3567, 0.6163], ["O", 0.4473, 0.0463, 0.8449], ["Ba", 0.6753, 0.1592, 0.7466], ["O", 0.335, 0.1873, 0.9671], ["O", 0.6935, 0.1741, 0.6902], ["O", 0.6626, 0.8425, 0.6002], ["Hf", 0.6814, 0.8959, 0.8026], ["O", 0.1533, 0.4997, 0.8498], ["Ba", 0.4753, 0.6219, 0.7043], ["O", 0.0324, 0.9419, 0.836], ["O", 0.8377, 0.8281, 0.8833], ["Hf", 0.7936, 0.0415, 0.6961], ["O", 0.8222, 0.1717, 0.9665], ["Ba", 0.9531, 0.0963, 0.8628], ["O", 0.8506, 0.2981, 0.8585], ["Ba", 0.3485, 0.7674, 0.855], ["O", 0.3628, 0.8524, 0.6501], ["O", 0.475, 0.1456, 0.6541], ["O", 0.52, 0.4936, 0.9666], ["O", 0.736, 0.6162, 0.8414], ["Ba", 0.3862, 0.5247, 0.9271], ["Ba", 0.7393, 0.5492, 0.7888], ["Ba", 0.959, 0.3836, 0.8095], ["O", 0.3269, 0.6742, 0.9637], ["O", 0.1507, 0.9399, 0.6506], ["O", 0.5132, 0.7496, 0.8919], ["O", 0.5699, 0.8956, 0.7059], ["Hf", 0.8322, 0.8287, 0.7362], ["Ba", 0.775, 0.2244, 0.6353], ["O", 0.3303, 0.1638, 0.6003], ["O", 0.8561, 0.6757, 0.9653], ["O", 0.3222, 0.0633, 0.7846], ["O", 0.9225, 0.1265, 0.9164], ["Ba", 0.9146, 0.5504, 0.7136], ["O", 0.8448, 0.0746, 0.8128], ["Ba", 0.545, 0.4183, 0.6399], ["Ba", 0.6105, 0.2906, 0.869], ["O", 0.0, 0.459, 0.5994], ["Ba", 0.2557, 0.8385, 0.7538], ["O", 0.9563, 0.1364, 0.6653], ["O", 0.6893, 0.8464, 0.9644], ["O", 0.9824, 0.4762, 0.9661], ["O", 0.2331, 0.3806, 0.7164], ["Ba", 0.0657, 0.6587, 0.6354], ["Ba", 0.9514, 0.9103, 0.9328], ["O", 0.8974, 0.406, 0.7538], ["O", 0.0315, 0.869, 0.7398], ["Hf", 0.9778, 0.3064, 0.9372], ["Hf", 0.3244, 0.009, 0.6275], ["O", 0.2716, 0.3194, 0.6615], ["O", 0.3759, 0.0097, 0.7122], ["O", 0.4656, 0.4834, 0.5987], ["O", 0.9846, 0.6581, 0.8133], ["O", 0.6659, 0.3336, 0.6013], ["O", 0.4951, 0.9945, 0.6014], ["Hf", 0.0084, 0.458, 0.8785], ["Hf", 0.4841, 0.0886, 0.8064], ["O", 0.532, 0.9454, 0.7878], ["O", 0.7613, 0.8051, 0.7779], ["O", 0.8662, 0.3785, 0.9144], ["O", 0.5143, 0.653, 0.6519], ["Hf", 0.3541, 0.0552, 0.941], ["Ba", 0.1906, 0.0718, 0.6961], ["O", 0.8415, 0.8764, 0.6946]]}, "structure_after_r2scan": {"lattice_angstrom": [[9.228, 5.328, 0.0], [-9.228, 5.328, 0.0], [0.0, 0.0, 48.41]], "sites_fractional": [["Si", 0.9988, 0.4951, 0.5676], ["Si", 0.1683, 0.8364, 0.5665], ["Si", 0.0012, 0.0082, 0.5672], ["Si", 0.1687, 0.333, 0.5555], ["Si", 0.3319, 0.6689, 0.568], ["Si", 0.3385, 0.1679, 0.5667], ["Si", 0.4974, 0.4968, 0.5665], ["Si", 0.6631, 0.8305, 0.5667], ["Si", 0.4981, 0.9966, 0.5677], ["Si", 0.6683, 0.3378, 0.5681], ["Si", 0.835, 0.6665, 0.5698], ["Si", 0.8309, 0.162, 0.5581], ["C", 0.1644, 0.6649, 0.5542], ["C", 0.3359, 0.0015, 0.553], ["C", 0.1707, 0.1669, 0.5521], ["C", 0.3329, 0.5034, 0.5524], ["C", 0.4985, 0.8322, 0.5534], ["C", 0.5017, 0.3334, 0.5531], ["C", 0.6667, 0.6652, 0.5544], ["C", 0.8309, 0.9961, 0.5523], ["C", 0.6658, 0.1669, 0.5541], ["C", 0.8357, 0.5008, 0.5543], ["C", 0.9998, 0.8374, 0.5548], ["C", 0.9987, 0.3302, 0.5515], ["Si", 0.166, 0.667, 0.515], ["Si", 0.3342, 0.0001, 0.5145], ["Si", 0.168, 0.1651, 0.5131], ["Si", 0.3347, 0.5021, 0.5132], ["Si", 0.4986, 0.8327, 0.5147], ["Si", 0.5012, 0.3336, 0.5146], ["Si", 0.6671, 0.6658, 0.5152], ["Si", 0.8322, 0.9977, 0.5133], ["Si", 0.6654, 0.1663, 0.5139], ["Si", 0.8339, 0.5016, 0.5153], ["Si", 0.9993, 0.8335, 0.5154], ["Si", 0.9992, 0.3336, 0.5121], ["C", 0.1667, 0.5, 0.5012], ["C", 0.3333, 0.8333, 0.5012], ["C", 0.1667, 1.0, 0.5012], ["C", 0.3333, 0.3333, 0.5012], ["C", 0.5, 0.6667, 0.5012], ["C", 0.5, 0.1667, 0.5012], ["C", 0.6667, 0.5, 0.5012], ["C", 0.8333, 0.8333, 0.5012], ["C", 0.6667, 1.0, 0.5012], ["C", 0.8333, 0.3333, 0.5012], ["C", 0.0, 0.6667, 0.5012], ["C", 0.0, 0.1667, 0.5012], ["Si", 0.1667, 0.5, 0.4621], ["Si", 0.3333, 0.8333, 0.4621], ["Si", 0.1667, 1.0, 0.4621], ["Si", 0.3333, 0.3333, 0.4621], ["Si", 0.5, 0.6667, 0.4621], ["Si", 0.5, 0.1667, 0.4621], ["Si", 0.6667, 0.5, 0.4621], ["Si", 0.8333, 0.8333, 0.4621], ["Si", 0.6667, 1.0, 0.4621], ["Si", 0.8333, 0.3333, 0.4621], ["Si", 0.0, 0.6667, 0.4621], ["Si", 0.0, 0.1667, 0.4621], ["C", 0.1667, 0.6667, 0.449], ["C", 0.3333, 0.0, 0.449], ["C", 0.1667, 0.1667, 0.449], ["C", 0.3333, 0.5, 0.449], ["C", 0.5, 0.8333, 0.449], ["C", 0.5, 0.3333, 0.449], ["C", 0.6667, 0.6667, 0.449], ["C", 0.8333, 0.0, 0.449], ["C", 0.6667, 0.1667, 0.449], ["C", 0.8333, 0.5, 0.449], ["C", 0.0, 0.8333, 0.449], ["C", 0.0, 0.3333, 0.449], ["Si", 0.1667, 0.6667, 0.41], ["Si", 0.3333, 0.0, 0.41], ["Si", 0.1667, 0.1667, 0.41], ["Si", 0.3333, 0.5, 0.41], ["Si", 0.5, 0.8333, 0.41], ["Si", 0.5, 0.3333, 0.41], ["Si", 0.6667, 0.6667, 0.41], ["Si", 0.8333, 0.0, 0.41], ["Si", 0.6667, 0.1667, 0.41], ["Si", 0.8333, 0.5, 0.41], ["Si", 0.0, 0.8333, 0.41], ["Si", 0.0, 0.3333, 0.41], ["C", 1.0, 0.5, 0.3972], ["C", 0.1667, 0.8333, 0.3972], ["C", 0.0, 0.0, 0.3972], ["C", 0.1667, 0.3333, 0.3972], ["C", 0.3333, 0.6667, 0.3972], ["C", 0.3333, 0.1667, 0.3972], ["C", 0.5, 0.5, 0.3972], ["C", 0.6667, 0.8333, 0.3972], ["C", 0.5, 1.0, 0.3972], ["C", 0.6667, 0.3333, 0.3972], ["C", 0.8333, 0.6667, 0.3972], ["C", 0.8333, 0.1667, 0.3972], ["Si", 1.0, 0.5, 0.358], ["Si", 0.1667, 0.8333, 0.358], ["Si", 0.0, 0.0, 0.358], ["Si", 0.1667, 0.3333, 0.358], ["Si", 0.3333, 0.6667, 0.358], ["Si", 0.3333, 0.1667, 0.358], ["Si", 0.5, 0.5, 0.358], ["Si", 0.6667, 0.8333, 0.358], ["Si", 0.5, 1.0, 0.358], ["Si", 0.6667, 0.3333, 0.358], ["Si", 0.8333, 0.6667, 0.358], ["Si", 0.8333, 0.1667, 0.358], ["C", 0.1667, 0.6667, 0.345], ["C", 0.3333, 0.0, 0.345], ["C", 0.1667, 0.1667, 0.345], ["C", 0.3333, 0.5, 0.345], ["C", 0.5, 0.8333, 0.345], ["C", 0.5, 0.3333, 0.345], ["C", 0.6667, 0.6667, 0.345], ["C", 0.8333, 0.0, 0.345], ["C", 0.6667, 0.1667, 0.345], ["C", 0.8333, 0.5, 0.345], ["C", 0.0, 0.8333, 0.345], ["C", 0.0, 0.3333, 0.345], ["H", 0.1667, 0.6667, 0.3229], ["H", 0.3333, 0.0, 0.3229], ["H", 0.1667, 0.1667, 0.3229], ["H", 0.3333, 0.5, 0.3229], ["H", 0.5, 0.8333, 0.3229], ["H", 0.5, 0.3333, 0.3229], ["H", 0.6667, 0.6667, 0.3229], ["H", 0.8333, 0.0, 0.3229], ["H", 0.6667, 0.1667, 0.3229], ["H", 0.8333, 0.5, 0.3229], ["H", 0.0, 0.8333, 0.3229], ["H", 0.0, 0.3333, 0.3229], ["Si", 0.9988, 0.495, 0.9991], ["Si", 0.1696, 0.8387, 1.0], ["Si", 0.9995, 0.0008, 0.008], ["Si", 0.164, 0.3336, 0.9984], ["Si", 0.332, 0.667, 0.9966], ["Si", 0.3343, 0.1676, 0.0003], ["Si", 0.5045, 0.5022, 0.9991], ["Si", 0.6674, 0.8313, 0.9973], ["Si", 0.4946, 0.9953, 0.9992], ["Si", 0.6653, 0.3319, 0.0086], ["Si", 0.8323, 0.6664, 0.9982], ["Si", 0.8334, 0.1688, 0.9997], ["C", 0.1646, 0.6669, 0.0117], ["C", 0.3344, 0.0024, 0.0138], ["C", 0.1679, 0.1685, 0.013], ["C", 0.3334, 0.4995, 0.0113], ["C", 0.5005, 0.8322, 0.0116], ["C", 0.4987, 0.3329, 0.014], ["C", 0.669, 0.6683, 0.0126], ["C", 0.8319, 0.0008, 0.0128], ["C", 0.6642, 0.1633, 0.013], ["C", 0.8335, 0.5, 0.0129], ["C", 0.9989, 0.8327, 0.0132], ["C", 0.9995, 0.3319, 0.0135], ["Si", 0.1672, 0.6665, 0.0509], ["Si", 0.3337, 0.9998, 0.052], ["Si", 0.1673, 0.1675, 0.0526], ["Si", 0.3332, 0.501, 0.0506], ["Si", 0.4991, 0.8317, 0.0507], ["Si", 0.4993, 0.3332, 0.0529], ["Si", 0.6665, 0.6673, 0.0512], ["Si", 0.8324, 0.9999, 0.0524], ["Si", 0.666, 0.1653, 0.0526], ["Si", 0.8337, 0.5007, 0.0524], ["Si", 0.9993, 0.8325, 0.0525], ["Si", 0.0008, 0.3337, 0.0517], ["C", 0.1667, 0.5, 0.0649], ["C", 0.3333, 0.8333, 0.0649], ["C", 0.1667, 1.0, 0.0649], ["C", 0.3333, 0.3333, 0.0649], ["C", 0.5, 0.6667, 0.0649], ["C", 0.5, 0.1667, 0.0649], ["C", 0.6667, 0.5, 0.0649], ["C", 0.8333, 0.8333, 0.0649], ["C", 0.6667, 1.0, 0.0649], ["C", 0.8333, 0.3333, 0.0649], ["C", 0.0, 0.6667, 0.0649], ["C", 0.0, 0.1667, 0.0649], ["Si", 0.1667, 0.5, 0.104], ["Si", 0.3333, 0.8333, 0.104], ["Si", 0.1667, 1.0, 0.104], ["Si", 0.3333, 0.3333, 0.104], ["Si", 0.5, 0.6667, 0.104], ["Si", 0.5, 0.1667, 0.104], ["Si", 0.6667, 0.5, 0.104], ["Si", 0.8333, 0.8333, 0.104], ["Si", 0.6667, 1.0, 0.104], ["Si", 0.8333, 0.3333, 0.104], ["Si", 0.0, 0.6667, 0.104], ["Si", 0.0, 0.1667, 0.104], ["C", 0.1667, 0.6667, 0.1171], ["C", 0.3333, 0.0, 0.1171], ["C", 0.1667, 0.1667, 0.1171], ["C", 0.3333, 0.5, 0.1171], ["C", 0.5, 0.8333, 0.1171], ["C", 0.5, 0.3333, 0.1171], ["C", 0.6667, 0.6667, 0.1171], ["C", 0.8333, 0.0, 0.1171], ["C", 0.6667, 0.1667, 0.1171], ["C", 0.8333, 0.5, 0.1171], ["C", 0.0, 0.8333, 0.1171], ["C", 0.0, 0.3333, 0.1171], ["Si", 0.1667, 0.6667, 0.156], ["Si", 0.3333, 0.0, 0.156], ["Si", 0.1667, 0.1667, 0.156], ["Si", 0.3333, 0.5, 0.156], ["Si", 0.5, 0.8333, 0.156], ["Si", 0.5, 0.3333, 0.156], ["Si", 0.6667, 0.6667, 0.156], ["Si", 0.8333, 0.0, 0.156], ["Si", 0.6667, 0.1667, 0.156], ["Si", 0.8333, 0.5, 0.156], ["Si", 0.0, 0.8333, 0.156], ["Si", 0.0, 0.3333, 0.156], ["C", 1.0, 0.5, 0.1689], ["C", 0.1667, 0.8333, 0.1689], ["C", 0.0, 0.0, 0.1689], ["C", 0.1667, 0.3333, 0.1689], ["C", 0.3333, 0.6667, 0.1689], ["C", 0.3333, 0.1667, 0.1689], ["C", 0.5, 0.5, 0.1689], ["C", 0.6667, 0.8333, 0.1689], ["C", 0.5, 1.0, 0.1689], ["C", 0.6667, 0.3333, 0.1689], ["C", 0.8333, 0.6667, 0.1689], ["C", 0.8333, 0.1667, 0.1689], ["Si", 1.0, 0.5, 0.208], ["Si", 0.1667, 0.8333, 0.208], ["Si", 0.0, 0.0, 0.208], ["Si", 0.1667, 0.3333, 0.208], ["Si", 0.3333, 0.6667, 0.208], ["Si", 0.3333, 0.1667, 0.208], ["Si", 0.5, 0.5, 0.208], ["Si", 0.6667, 0.8333, 0.208], ["Si", 0.5, 1.0, 0.208], ["Si", 0.6667, 0.3333, 0.208], ["Si", 0.8333, 0.6667, 0.208], ["Si", 0.8333, 0.1667, 0.208], ["C", 0.1667, 0.6667, 0.2211], ["C", 0.3333, 0.0, 0.2211], ["C", 0.1667, 0.1667, 0.2211], ["C", 0.3333, 0.5, 0.2211], ["C", 0.5, 0.8333, 0.2211], ["C", 0.5, 0.3333, 0.2211], ["C", 0.6667, 0.6667, 0.2211], ["C", 0.8333, 0.0, 0.2211], ["C", 0.6667, 0.1667, 0.2211], ["C", 0.8333, 0.5, 0.2211], ["C", 0.0, 0.8333, 0.2211], ["C", 0.0, 0.3333, 0.2211], ["H", 0.1667, 0.6667, 0.2432], ["H", 0.3333, 0.0, 0.2432], ["H", 0.1667, 0.1667, 0.2432], ["H", 0.3333, 0.5, 0.2432], ["H", 0.5, 0.8333, 0.2432], ["H", 0.5, 0.3333, 0.2432], ["H", 0.6667, 0.6667, 0.2432], ["H", 0.8333, 0.0, 0.2432], ["H", 0.6667, 0.1667, 0.2432], ["H", 0.8333, 0.5, 0.2432], ["H", 0.0, 0.8333, 0.2432], ["H", 0.0, 0.3333, 0.2432], ["Hf", 0.084, 0.321, 0.6829], ["O", 0.6325, 0.2314, 0.8024], ["O", 0.7775, 0.9603, 0.7374], ["O", 0.1174, 0.2841, 0.7786], ["O", 0.3376, 0.6668, 0.6015], ["Hf", 0.6543, 0.6597, 0.8719], ["Hf", 0.4871, 0.9964, 0.683], ["O", 0.5952, 0.7259, 0.8345], ["O", 0.1768, 0.5471, 0.7268], ["O", 0.5183, 0.1506, 0.9176], ["Ba", 0.686, 0.4198, 0.9375], ["Hf", 0.9644, 0.7078, 0.8463], ["O", 0.1451, 0.3161, 0.9653], ["O", 0.581, 0.4826, 0.8945], ["O", 0.1383, 0.4406, 0.9117], ["O", 0.1851, 0.8483, 0.5994], ["O", 0.052, 0.6311, 0.8749], ["Ba", 0.8797, 0.8779, 0.6378], ["O", 0.0042, 0.0559, 0.5987], ["O", 0.994, 0.432, 0.6675], ["O", 0.1933, 0.9467, 0.9154], ["O", 0.1772, 0.8686, 0.9673], ["Ba", 0.6399, 0.9748, 0.925], ["Hf", 0.5141, 0.8034, 0.6301], ["Ba", 0.1163, 0.6728, 0.931], ["O", 0.8388, 0.6648, 0.603], ["Hf", 0.0798, 0.3499, 0.7442], ["O", 0.6654, 0.9696, 0.6536], ["O", 0.7018, 0.5851, 0.7242], ["O", 0.9291, 0.2211, 0.7147], ["Ba", 0.0778, 0.0197, 0.7881], ["O", 0.4842, 0.9992, 0.966], ["Ba", 0.1932, 0.3321, 0.6165], ["O", 0.44, 0.9912, 0.8462], ["Ba", 0.6671, 0.1189, 0.7498], ["O", 0.3387, 0.1831, 0.9669], ["O", 0.6821, 0.1629, 0.6941], ["O", 0.6676, 0.8454, 0.5999], ["Hf", 0.6814, 0.8496, 0.8021], ["O", 0.1454, 0.4314, 0.8515], ["Ba", 0.4438, 0.5872, 0.7021], ["O", 0.0375, 0.9088, 0.836], ["O", 0.8482, 0.7976, 0.8848], ["Hf", 0.7798, 0.0159, 0.6955], ["O", 0.8206, 0.1658, 0.9667], ["Ba", 0.9653, 0.067, 0.8631], ["O", 0.8405, 0.2643, 0.8602], ["Ba", 0.349, 0.7103, 0.8531], ["O", 0.3659, 0.8509, 0.6495], ["O", 0.4811, 0.1482, 0.6539], ["O", 0.5241, 0.4903, 0.967], ["O", 0.7496, 0.5769, 0.8435], ["Ba", 0.3916, 0.5185, 0.9278], ["Ba", 0.7474, 0.5099, 0.7902], ["Ba", 0.9483, 0.3277, 0.811], ["O", 0.3252, 0.6677, 0.9636], ["O", 0.1575, 0.9467, 0.6506], ["O", 0.5297, 0.7303, 0.8913], ["O", 0.5551, 0.8732, 0.7027], ["Hf", 0.8193, 0.7919, 0.7341], ["Ba", 0.77, 0.2244, 0.6357], ["O", 0.329, 0.1643, 0.6003], ["O", 0.8542, 0.6666, 0.9655], ["O", 0.3115, 0.0026, 0.785], ["O", 0.927, 0.1193, 0.9167], ["Ba", 0.8686, 0.4663, 0.7118], ["O", 0.8428, 0.0284, 0.8134], ["Ba", 0.5714, 0.4411, 0.6382], ["Ba", 0.6012, 0.2583, 0.8678], ["O", 0.0025, 0.4542, 0.5996], ["Ba", 0.2344, 0.7908, 0.7513], ["O", 0.9592, 0.1375, 0.6643], ["O", 0.6892, 0.8427, 0.9646], ["O", 0.982, 0.4704, 0.9662], ["O", 0.2023, 0.3067, 0.7164], ["Ba", 0.091, 0.6542, 0.6363], ["Ba", 0.9457, 0.898, 0.9342], ["O", 0.9016, 0.3743, 0.7572], ["O", 0.0213, 0.8416, 0.7396], ["Hf", 0.9808, 0.2974, 0.9382], ["Hf", 0.3289, 0.0119, 0.6275], ["O", 0.2693, 0.3842, 0.6621], ["O", 0.3593, 0.9848, 0.7126], ["O", 0.4632, 0.4803, 0.5987], ["O", 0.9949, 0.6243, 0.813], ["O", 0.6648, 0.3326, 0.6009], ["O", 0.4979, 0.9956, 0.6013], ["Hf", 0.0075, 0.4245, 0.8789], ["Hf", 0.4732, 0.0345, 0.8077], ["O", 0.5287, 0.8971, 0.7893], ["O", 0.7622, 0.7611, 0.7768], ["O", 0.8684, 0.3664, 0.9148], ["O", 0.5383, 0.6646, 0.651], ["Hf", 0.3494, 0.0446, 0.9411], ["Ba", 0.1659, 0.0478, 0.6998], ["O", 0.8533, 0.8727, 0.6935]]}, "definitions": "The barrier for holes is the channel's valence edge less the insulator's, and that for electrons is the insulator's conduction edge less the channel's. By our own rule, the glass's valence edge passes over one filled level for every 20 anions, which in oxides usually puts it 0.2 to 0.7 eV under the highest, and with nitrogen can put it further. Its conduction edge passes over up to as many empty levels that are spread over fewer than ten atoms.", "run_times": ["r²SCAN and HSE06 on the channel's crystal (8 atoms): 8 s on 16 vCPUs (Intel Xeon).", "melt, quench and vibrations of the glass with PET-MAD, 6 runs (96 atoms): 1,616 to 1,726 s each on 4 vCPUs (AMD EPYC).", "r²SCAN relaxation of the glass in the DFT code, 6 runs (96 atoms): 256 to 1,363 s each on 16 vCPUs (AMD EPYC, Intel Xeon).", "levels of the glass in the DFT code, once with HSE06 and twice with dielectric-dependent PBE0, 6 runs (96 atoms): 517 to 951 s each on 16 vCPUs (AMD EPYC).", "melt and quench of the insulator on the channel with PET-MAD, 10 runs (264 atoms): 1,079 to 1,382 s each on 16 vCPUs (AMD EPYC).", "r²SCAN relaxation of the stack in the DFT code, 10 runs (360 atoms): 238 to 875 s each on 16 vCPUs (Intel Xeon)."]}